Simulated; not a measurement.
{"formula": "CaYFe2O6", "space_group": "Pmn2_1", "property": "band gap and magnetic moments under pressure", "method": {"name": "r²SCAN+U (U = 2.5 eV on Fe), from cells of slightly less and more volume with the shape and atoms relaxed, at 0 K", "program": "dft", "known_error": "In our tests of r²SCAN on nine mostly stiff crystals without moments, the gap's dE/d ln V was on average 1.0 eV from the measured one and its dE/dP 7 meV per GPa, though a soft crystal's error per GPa can be many times that, and those tests say nothing of a magnet's slopes."}, "notes": ["The remaining notes are on the crystal's structure and ground state.", "In our tests on oxides, the gap in r²SCAN with a U missed measured ones by 0.5 eV on average, and was about as often too wide as too narrow.", "r²SCAN+U can choose the wrong magnetic order, or give one to a crystal that really has none."], "caution": "The crystal's structure or ground state is in some doubt; see the notes after the results.", "values": {"gap_slope_with_pressure_meV_per_GPa": -18.6, "gap_slope_with_log_volume_eV": 3.11, "least_direct_gap_slope_with_log_volume_eV": 2.76, "log_moment_slope_with_log_volume": 0.23, "hydrostatic_bulk_modulus_GPa": 167}, "structure": {"cell": {"a": 7.46, "b": 5.604, "c": 5.297}, "sites": [["Ca", "2a", 0, 0.1918, 0], ["Y", "2a", 0, 0.6742, 0.4674], ["Fe", "4b", 0.2495, 0.2397, 0.4827], ["O", "2a", 0, 0.2733, 0.572], ["O", "2a", 0, 0.7771, 0.8839], ["O", "4b", 0.1983, 0.9361, 0.2888], ["O", "4b", 0.2049, 0.4475, 0.1989]], "relaxed_in": "r²SCAN+U (U = 2.5 eV on Fe)", "starting_structure": "a guess, made by putting other elements into another crystal's structure, and relaxing or resizing it with learned potentials"}, "ground_state": {"method": "r²SCAN+U", "program": "dft", "energy_above_hull_meV_per_atom": 5, "band_gap_eV": 0.33, "magnetic_order": "antiferromagnetic"}, "notes_on_the_results": {"notes": ["With 1% less and more volume (steps of 0.01 in ln V), and the shape and atoms relaxed, in the same magnetic order, the pressure changes by +1.72 and −1.62 GPa, which is a bulk modulus of 167 GPa. Each 1% of volume changes a by 0.29%, b by 0.40% and c by 0.31%.", "The r²SCAN+U gap changes by −30 meV when squeezed and by +33 meV when stretched, so dE/d ln V is 3.11 eV and dE/dP is −18.6 meV per GPa.", "The least direct gap changes by −26 meV when squeezed and by +29 meV when stretched, so its dE/d ln V is 2.76 eV and its dE/dP is −16.5 meV per GPa.", "The integral of the spin density's size, which is 0.85 μB per atom, changes by −0.23% when squeezed and by +0.23% when stretched, so d ln m/d ln V is 0.23.", "The remaining notes are on the crystal's structure and ground state.", "A distortion to a lower symmetry strains the crystal by up to 0.8% and shifts atoms by up to 0.07 Å, which is averaged out in the structure that is given."]}, "run_times": {"this_property": ["r²SCAN+U relaxation in a fixed cell, 7 runs (20 atoms, 200 k-points, spin-polarised): from 42 s (1 step) to 4.8 min (7 steps) on 16 vCPUs, summing to 23 min.", "r²SCAN+U single point with band energies, 3 runs (20 atoms, 200 k-points, spin-polarised): from 43 s (bands at 68 k-points) to 1.8 min (bands at 98 k-points) on 16 vCPUs, summing to 3.3 min.", "Together these used 7.1 vCPU-hours."]}}